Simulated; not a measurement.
{"formula": "P4S3", "space_group": "Pnma", "property": "a calculation that gave no result", "of": "relaxed structure and ground state", "method": {"name": "AM05", "program": "VASP 6.6.1", "in_general": "The crystal is relaxed with density functional theory in VASP, a plane-wave PAW code, using AM05, a GGA functional, with spin. DFT starts from a learned potential's guess (PET-MAD or PET-OMat) where that lies near the starting structure, and from the starting structure too where the guess goes far. A few collinear magnetic orders are tried wherever a moment survives, and the relaxation keeps the starting symmetry unless such an order lowers it. All this is at 0 K, for perfectly ordered crystals, without zero-point energy, spin–orbit coupling, a Hubbard U or long-range dispersion forces. VASP gives the energies, forces and stresses, and our own optimiser moves the atoms and the cell, with the stress corrected for the finite cutoff."}, "notes": ["Its times may leave out other runs that it had begun."], "structure": {"relaxed_in": null, "starting_structure": "a calculated one from the Materials Project", "before_relaxation": {"space_group": "Pnma", "cell": {"a": 10.702, "b": 9.864, "c": 14.258}, "sites": [["P", "4c", 0.0228, 0.25, 0.0097], ["P", "4c", 0.0797, 0.25, 0.2358], ["P", "4c", 0.208, 0.25, 0.6789], ["P", "4c", 0.4683, 0.25, 0.965], ["P", "8d", 0.048, 0.137, 0.7428], ["P", "8d", 0.2301, 0.1366, 0.16], ["S", "4c", 0.1651, 0.25, 0.5357], ["S", "4c", 0.4315, 0.25, 0.3595], ["S", "8d", 0.0634, 0.5868, 0.3724], ["S", "8d", 0.1475, 0.0875, 0.0318]]}}, "notes_on_the_results": {"notes": ["The electrons did not reach self-consistency."]}, "run_times": {"this_calculation": ["The learned potential PET-MAD, first guess at the structure, which DFT may not use (56 atoms): 13 s on 4 vCPUs (Intel Xeon).", "VASP, AM05 single point, 2 runs (56 atoms, 4 k-points, spin-polarised, light settings): 30 to 49 min each on 32 vCPUs (AMD EPYC).", "The learned potential PET-OMat, finite-difference Hessian to precondition DFT's relaxation, 7 runs (56 atoms): 11 to 18 s each on 4 vCPUs, summing to 98 s.", "VASP, AM05 relaxation, unconverged, 2 runs (56 atoms, 4 k-points, 26 steps): 66 min to 2.1 h each on 32 vCPUs (Intel Xeon).", "VASP, AM05 relaxation, 3 runs (56 atoms): from 37 min (2 k-points, 10 steps) to 8.4 h (4 k-points, 20 steps) on 32 vCPUs (Intel Xeon), summing to 10 h.", "VASP, AM05 relaxation, with its SCF unconverged, 4 runs (56 atoms, 2 k-points): 95 min to 6.6 h each on 32 vCPUs, summing to 14 h.", "VASP, check of an input that wasn't run, unfinished, 2 runs: 2 s each on 32 vCPUs.", "Together these used 939 vCPU-hours."]}}